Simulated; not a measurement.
{"formula": "RbZnInBr4", "space_group": "P2_1/m", "property": "electric field gradients and quadrupole couplings", "method": {"name": "r²SCAN+rVV10", "program": "dft", "known_error": "In our tests on 74 crystals, 83 quadrupole couplings of various elements lay typically 10% from the measured ones, and within 25% four times in five, though small ones can be far off."}, "notes": ["The gradients are for atoms at rest. Vzz is the tensor's principal value of largest size. A coupling is the size of eQVzz/h, for the isotope's tabulated quadrupole moment Q (Stone, IAEA, INDC(NDS)-0833, 2021). A site's number counts its element's sites in the structure's order.", "Spin–orbit coupling is left out, which can move the gradients at and beside In. In our tests it moved some heavy elements' by next to nothing, and Bi's in Bi₂Se₃ by over half.", "The remaining notes are on the crystal's structure and ground state.", "The gap of a halide in r²SCAN+rVV10 is typically 25 to 35% too narrow, by our tests."], "caution": "Some of these results are doubtful; see the notes after them.", "values": {"sites": {"Rb": {"Vzz_1e21_V_per_m2": -2.72, "asymmetry": 0.39, "isotope": "87Rb", "quadrupole_coupling_size_MHz": 8.78, "highest_NQR_line_MHz": 4.5}, "Zn": {"Vzz_1e21_V_per_m2": -1.06, "asymmetry": 0.99, "isotope": "67Zn", "quadrupole_coupling_size_MHz": 3.12, "highest_NQR_line_MHz": 0.826}, "In": {"Vzz_1e21_V_per_m2": -1.22, "asymmetry": 0.19, "isotope": "115In", "quadrupole_coupling_size_MHz": 22.8, "highest_NQR_line_MHz": 3.78}, "Br1": {"Vzz_1e21_V_per_m2": 26.2, "asymmetry": 0.23, "Vzz_axis": "towards a neighbouring Zn", "isotope": "79Br", "quadrupole_coupling_size_MHz": 195, "highest_NQR_line_MHz": 98.6}, "Br2": {"Vzz_1e21_V_per_m2": 21.9, "asymmetry": 0.04, "Vzz_axis": "towards a neighbouring Zn", "isotope": "79Br", "quadrupole_coupling_size_MHz": 163, "highest_NQR_line_MHz": 81.7}, "Br3": {"Vzz_1e21_V_per_m2": 15.1, "asymmetry": 0.26, "Vzz_axis": "towards a neighbouring Zn", "isotope": "79Br", "quadrupole_coupling_size_MHz": 113, "highest_NQR_line_MHz": 56.9}}}, "structure": {"cell": {"a": 7.049, "b": 7.305, "c": 9.407, "beta": 109.04}, "sites": [["Rb", "2e", 0.2002, 0.25, 0.0324], ["Zn", "2e", 0.8023, 0.25, 0.2258], ["In", "2e", 0.2856, 0.25, 0.5746], ["Br", "2e", 0.5732, 0.25, 0.3637], ["Br", "2e", 0.6508, 0.25, 0.956], ["Br", "4f", 0.0314, 0.5054, 0.2956]], "relaxed_in": "r²SCAN+rVV10", "starting_structure": "a calculated one from the Alexandria database"}, "ground_state": {"method": "r²SCAN+rVV10", "program": "dft", "energy_above_hull_meV_per_atom": 9, "magnetic_order": "none"}, "notes_on_the_results": {"notes": ["By Löwdin's projections, Br1's p orbital along the axis of Vzz holds 1.73 electrons, and the two across it 1.92 each on average; Br2's p orbital along the axis of Vzz holds 1.77 electrons, and the two across it 1.94 each on average; Br3's p orbital along the axis of Vzz holds 1.80 electrons, and the two across it 1.87 each on average. These counts move charge from anions to cations, so they compare only between sites with like neighbours, and to about 0.03 electron. In our tests an imbalance of under 0.2 electron followed the gradient poorly.", "Where the asymmetry is near 1, Vzz's sign and axis say little."]}, "run_times": {"this_property": ["r²SCAN+rVV10 single point with electric field gradients (14 atoms, 90 k-points): 20 s on 16 vCPUs (Intel Xeon).", "r²SCAN+rVV10 single point (14 atoms, 90 k-points): 16 s on 16 vCPUs (Intel Xeon).", "Together these used 9.6 vCPU-minutes."]}}